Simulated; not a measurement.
{"formula": "Nb2O2(Se2O5)(SeO3)2", "space_group": "Pc", "property": "point defect", "of": {"defect": "W on Nb's site", "site": ["Nb", "2a", 0, 0.0043, 0]}, "method": {"name": "HSE06 supercell at one k-point, with the atoms held where r²SCAN left them after a search in PBEsol, and corrected for its size", "program": "VASP 6.6.1, with our DFT code for the band gap and the permittivities, and pydefect 0.10.1 for the correction"}, "notes": ["Where W has a partly filled d or f shell, its levels are less sure, since its structures and spins come from semilocal functionals, and a hybrid too can misplace such a shell.", "Only the nearest neighbours are listed, so longer bonds may be left out.", "In such a compound of Nb, HSE06's gap may be too wide as well as too narrow, and the levels' depths err with it.", "The remaining notes are on the crystal's structure and ground state.", "The gap in r²SCAN is typically 20 to 30% too narrow, by our tests."], "caution": "Some of these results are doubtful; see the notes after them.", "values": {"host_band_gap_eV": 3.71, "stable_charges": [1, -1], "further_charges_may_be_stable": true, "transition_levels": [{"charges": "+1/-1", "above_valence_band_eV": 2.83, "below_conduction_band_eV": 0.88}]}, "structure": {"cell": {"a": 11.461, "b": 6.724, "c": 7.59, "beta": 108.95}, "sites": [["Nb", "2a", 0, 0.0043, 0], ["Nb", "2a", 0.3496, 0.4932, 0.8893], ["Se", "2a", 0.0126, 0.4442, 0.7393], ["Se", "2a", 0.336, 0.0567, 0.1524], ["Se", "2a", 0.6613, 0.4824, 0.4333], ["Se", "2a", 0.6739, 0.0709, 0.7794], ["O", "2a", 0.0034, 0.0781, 0.2282], ["O", "2a", 0.011, 0.2871, 0.5592], ["O", "2a", 0.168, 0.4784, 0.8323], ["O", "2a", 0.1828, 0.0144, 0.0538], ["O", "2a", 0.3327, 0.2156, 0.3279], ["O", "2a", 0.3552, 0.4212, 0.6647], ["O", "2a", 0.3595, 0.2133, 0.9899], ["O", "2a", 0.5305, 0.4727, 0.5034], ["O", "2a", 0.5879, 0.0995, 0.3288], ["O", "2a", 0.6775, 0.246, 0.964], ["O", "2a", 0.7669, 0.4157, 0.626], ["O", "2a", 0.8205, 0.0212, 0.3891], ["O", "2a", 0.9921, 0.287, 0.9028]], "relaxed_in": "r²SCAN", "starting_structure": "a calculated one from the Materials Project"}, "ground_state": {"method": "r²SCAN", "program": "our DFT code", "energy_above_hull_meV_per_atom": 0, "magnetic_order": "none"}, "notes_on_the_results": {"notes": ["Charges from +1 to −1 were calculated, in a supercell of 76 atoms whose images lie 10.1 Å apart. There, at one mean-value k-point, away from Γ, VASP relaxed 13 defect structures with PBEsol, and then, with r²SCAN, the best at each charge that the defect held. A relaxation stops, often at its first step in the second functional, once it is predicted to gain under 4 meV more in the first or 8 meV in the second, and that gain is counted. One that runs out of steps may have up to 50 meV left. The size correction (after Kumagai and Oba) uses a static permittivity of 12.0 to 19.3 by axis. Of two sites it is on the one that is lowest at a charge of +1, by 0.05 eV in PBEsol. Its other charges were started only there, and on another site its levels may differ.", "VASP then ran HSE06 on three of the defect's structures and on the perfect cell, with the atoms held. Those are the states that were stable in r²SCAN or might become so, with any other spin that lay lowest in PBEsol but that neither of the two could hold, and the hybrid hasn't tested any other charge. The valence-band top is the perfect cell's highest level, moved by r²SCAN's step from its k-point to the true top, and the gap of 3.7 eV is HSE06's by our DFT code.", "As the Fermi level rises through the gap, the defect's charge goes from +1 to −1. (+1/−1) lies 2.83 eV above the valence-band top and 0.88 eV below the conduction-band bottom. It takes more than one electron at once, but there the charge 0 lies 0.06 eV higher, so near that a negative U isn't shown.", "Counting from the valence-band top, the study from r²SCAN's energies, in the same gap, has (+1/−1) at 2.73 eV.", "At a charge of +1, it has 6 O at 1.76 to 2.01 Å, where Nb had 6 O at 1.79 to 2.15 Å. At a charge of −1, it has 6 O at 1.72 to 2.13 Å, where Nb had 6 O at 1.79 to 2.15 Å, and one O atom has moved 0.9 Å off its site.", "At a charge of 0, HSE06 leaves a force of 1.0 eV/Å, net of any in the perfect cell, on an atom of a localised state that misses being stable by 0.06 eV, so that state might gain up to some tenths of an eV by relaxing."], "on_the_method": {"known_error": "Twenty donors' levels were 0.13 eV from measured ones on average, but the eight deeper than 0.1 eV were 0.3 off and the worst 1.2."}}, "run_times": {"this_property": ["Our DFT code, r²SCAN single point (38 atoms, 18 k-points): 18 s on 4 vCPUs (AMD EPYC).", "Our DFT code, HSE06 single point with band energies (38 atoms, 18 k-points, bands at 1 k-point): 8.9 min on 16 vCPUs (Intel Xeon).", "Our DFT code, r²SCAN single point with band energies (38 atoms, 36 k-points, bands at 4 k-points): 10 s on 16 vCPUs (AMD EPYC).", "Our DFT code, r²SCAN DFPT Γ-point phonons, permittivity and Born charges with their ground state (38 atoms, 24 k-points, further k-points of its own for the field's response): 11 s on one H100 GPU.", "pydefect, finite-size charge corrections, 14 runs: 1 to 3 s each on 4 vCPUs, summing to 27 s.", "Its runs, timed or not, include those on the perfect crystal, and the semilocal search for the defect's structures."]}}